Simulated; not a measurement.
{"formula": "Ba4Ir3O10", "space_group": "Cmce", "property": "relaxed structure and formation energy", "method": {"name": "r²SCAN", "program": "our DFT code", "known_error": "On oxides and halides in our tests, it missed measured formation enthalpies by 0.07 eV per atom and volumes by 1% on average."}, "notes": ["A learned potential took the relaxation's first steps, and DFT finished it. No distortion of lower symmetry was looked for, except any that an order of spins or orbitals brings, so the crystal may be unstable against one.", "The values with spin–orbit coupling rest on a further run, with no atom moved and the spins started along c. All the others leave it out. In our tests on six compounds, our DFT code and VASP differed by 0.01 eV per atom on average in the coupling's effect on the formation energy.", "The hull is built from a list of measured and predicted phases of these elements, in the same method. Most of those were relaxed by a learned potential and then loosely by DFT, which in a few left the potential's cell as it was.", "In our tests the cohesive energies of 22 transition metals missed by 0.4 eV per atom on average, and a compound carries its elements' errors in proportion.", "A label such as Ba1 counts that element's sites, in the structure's order.", "The formation energy is relative to bcc Ba, fcc Ir and O₂ molecules.", "Without a U, r²SCAN can turn an insulating oxide or halide with moments into a metal.", "r²SCAN can give a metal moments that are too large, or that the real one lacks, and can choose the wrong order."], "caution": "Some of these results are doubtful; see the notes after them.", "values": {"formation_energy_eV_per_atom": -1.971, "energy_above_hull_meV_per_atom": 0, "cohesive_energy_eV_per_atom": 5.38, "band_gap_eV": 0.0, "states_at_fermi_level_per_eV_per_atom": 0.07, "unenhanced_sommerfeld_coefficient_mJ_per_K2_per_mol_of_atoms": 0.16, "density_g_per_cm3": 8.41, "volume_Å3_per_atom": 14.94, "magnetic_order": "ferromagnetic", "kind_of_order_is_decided_in_this_method": false, "net_moment_μB_per_formula_unit": 1.0, "formation_energy_with_spin_orbit_eV_per_atom": -1.986, "band_gap_with_spin_orbit_eV": 0.0, "states_at_fermi_level_with_spin_orbit_per_eV_per_atom": 0.32, "dimensions_of_bonding": 3, "is_polar": false, "nearest_neighbours_Å": {"Ir–O": 1.97, "Ba–O": 2.56}, "neighbours": {"Ba1": "10 O at 2.56 to 2.93 Å", "Ba2": "10 O at 2.72 to 3.01 Å", "Ir1": "6 O at 2.04 Å and 2 Ir at 2.54 Å [IrO₆ octahedron, angles 81 to 99°]", "Ir2": "6 O at 1.97 to 2.13 Å and 1 Ir at 2.54 Å [IrO₆ octahedron, angles 81 to 97°]", "O1": "2 Ir at 1.98 Å (170° apart) and 4 Ba (2 at 2.83 and 2 at 3.01 Å)", "O2 and O4": "2 Ir at 2.03 to 2.13 Å (75 to 77° apart) and 4 Ba at 2.72 to 2.97 Å", "O3": "1 Ir at 1.97 Å and 4 Ba (1 at 2.56, 1 at 2.91 and 2 at 2.94 Å)"}, "shortest_distances_of_other_pairs_Å": {"Ba–Ir": 3.43, "Ba–Ba": 3.84}, "lowest_mixture_of_other_formulas": [{"formula": "Ba6Ir5O16", "space_group": "Cmce", "share_of_atoms": 0.855, "formation_energy_eV_per_atom": -1.919, "structure_is_by_analogy": true}, {"formula": "Ba5Ir2O9", "space_group": "P321", "share_of_atoms": 0.145, "formation_energy_eV_per_atom": -2.23, "structure_is_by_analogy": true}], "energy_above_that_mixture_meV_per_atom": -7}, "measured": ["Measured at an unlisted temperature: a = 5.780 Å, b = 13.339 Å and c = 13.216 Å (Stitzer et al., Journal of Alloys and Compounds 338, 104, 2002; COD 1532362). The relaxed volume is 0.3% smaller. In the measured cell, the relaxed fractional coordinates put every atom within 0.20 Å of its measured place.", "Measured on Ba4Ir3O10 (P21/c): Sommerfeld coefficient 1 mJ/(K²·mol of atoms) (insulator, linear term from 0.2 to 2.5 K).", "Measured: volume 14.98 Å³/atom (diffraction)."], "structure": {"cell": {"a": 5.775, "b": 13.263, "c": 13.262}, "sites": [["Ba", "8f", 0, 0.0393, 0.3606], ["Ba", "8f", 0, 0.2425, 0.1196], ["Ir", "4a", 0, 0, 0], ["Ir", "8f", 0, 0.121, 0.8514], ["O", "8e", 0.25, 0.3925, 0.25], ["O", "8f", 0, 0.0392, 0.1484], ["O", "8f", 0, 0.2309, 0.3391], ["O", "16g", 0.2292, 0.1125, 0.9671]], "relaxed_in": "r²SCAN", "before_relaxation": {"source": "a measured one from the Crystallography Open Database", "space_group": "Cmce", "cell": {"a": 5.78, "b": 13.339, "c": 13.216}, "sites": [["Ba", "8f", 0, 0.0364, 0.3609], ["Ba", "8f", 0, 0.2391, 0.1127], ["Ir", "4a", 0, 0, 0], ["Ir", "8f", 0, 0.1254, 0.8503], ["O", "8e", 0.25, 0.3781, 0.25], ["O", "8f", 0, 0.0316, 0.1495], ["O", "8f", 0, 0.2297, 0.3482], ["O", "16g", 0.2301, 0.1102, 0.9653]]}}, "notes_on_the_results": {"notes": ["The states at the Fermi level are averaged over about 0.1 eV. Its bands overlap so little that this average may be what gives it most of them, so they and the Sommerfeld coefficient are only rough.", "Another structure of this formula, a measured one (COD 2002495) in space group P2_1/c, is level with the crystal, and has nearly the same volume.", "The relaxed crystal is itself among the listed phases, one from the Materials Project, and the Materials Project or the COD lists a sample in its space group.", "The magnetic order is undecided, since the lowest states are too close to rank with confidence.", "Any gap is under 0.05 eV, as the valence and conduction bands touch or nearly do. They are at most 0.01 eV apart.", "With spin–orbit coupling it has no gap, as the valence and conduction bands, of both spins together, overlap by at least 0.10 eV. Without it there is none, as they touch.", "Spin–orbit coupling takes its largest spin moment from 0.21 to 0.11 μB."]}, "run_times": {"relaxation_and_ground_state": ["The learned potential PET-MAD, first guess at the structure, which DFT may not use (34 atoms): 14 s on 4 vCPUs (Intel Xeon).", "Our DFT code, r²SCAN single point, 2 runs (34 atoms): 25 s (48 k-points, light settings) and 2.0 min (16 k-points, spin-polarised) on 4 vCPUs.", "Our DFT code, r²SCAN single point, 17 runs (spin-polarised): from 44 s (34 atoms, 48 k-points, light settings) to 5.9 min (68 atoms, 54 k-points, light settings) on 16 vCPUs, summing to 37 min.", "Our DFT code, r²SCAN relaxation (34 atoms, 80 k-points, spin-polarised, 9 steps): 6.9 min on 16 vCPUs (Intel Xeon).", "Our DFT code, r²SCAN single point with band energies, 5 runs (34 atoms, 80 k-points, spin-polarised): from 51 s (bands at 6 k-points) to 1.9 min (bands at 73 k-points) on 16 vCPUs, summing to 6.5 min.", "Our DFT code, r²SCAN single point with density of states (34 atoms, 75 k-points, 600-point k-mesh for the density of states, spin-polarised): 3.0 min on 16 vCPUs (AMD EPYC).", "Our DFT code, r²SCAN+SOC single point with density of states (34 atoms, 75 k-points, 600-point k-mesh for the density of states): 23 min on 16 vCPUs (AMD EPYC).", "Our DFT code, r²SCAN+SOC single point with band energies (34 atoms, 75 k-points, bands at 15 k-points): 8.6 min on 16 vCPUs (AMD EPYC).", "Together these used 23 vCPU-hours."]}}